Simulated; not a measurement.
{"series": "infrared bands: dissociative adsorption, as the crystal changes (reaction: BH₃(g) → BH₂* + H*; face: (001)-2×1; cover of the other sites: none; site: the two atoms of one dimer)", "what_changes": "the crystal", "about": "These values are gathered from the members' own records, and the series may have further members that aren't given here. A pair of members is compared in the methods that have both. The methods disagree on it if two put it in opposite orders, each by more than any stated margin, and it's otherwise too close to tell if one is within that margin. Signs are counted likewise. A percentage is null where the mean size is within the margin. Agreement between methods doesn't show that they're right.", "quantities": [{"quantity": "the harmonic wavenumber of the mean M–H stretch of MH₂, after the step, in cm⁻¹", "methods_and_checks": ["Plane-wave PAW DFT on slabs in VASP 6.6.1, with each method's force constants at its own minimum, for the atoms around the named group alone. In the quantity's name, M stands for an added group's central atom, A for one of the face's own atoms other than C, N, O or a chalcogen, and Hal for a halogen. A mean is over r²SCAN+rVV10's modes of that motion, by our code's assignment, whatever their phase or intensity, so neither it nor a highest mode need be where a member's band peaks. The other methods' modes are matched to those. Anharmonicity, which these values lack, lowers a stretch of H by about 4%, or more if it's hydrogen-bonded. Against 31 measured bands of groups on semiconductors, r²SCAN+rVV10's wavenumbers (with anharmonicity for stretches of H, and otherwise harmonic) are a median 0.6% off, or 12 cm⁻¹, with 12 too high. 30 are within 6%, and the worst is 7% off. Of 23 differences of 20 cm⁻¹ or more between like bands, 23 have the right sign, and their median error is 30%. That passed our marks, which were a median of 2.5%, nine in ten within 6%, four signs in five, and differences to 50%."], "members": [{"member": "Ge, at the two atoms of one dimer (bare Ge and bare Ge)", "note": "Here it's the mean B–H stretch of BH₂ on two Ge. Its own record lists a doubt.", "r²SCAN+rVV10": 2533.0, "rev-vdW-DF2": 2470.0, "PBEsol": 2478.0}, {"member": "Si, at the two atoms of one dimer (bare Si and bare Si)", "note": "Here it's the mean B–H stretch of BH₂ on Si. Its own record lists a doubt.", "r²SCAN+rVV10": 2608.0, "rev-vdW-DF2": 2548.0}, {"member": "Si₀.₂₅Ge₀.₇₅, at the two atoms of one dimer (bare Si and bare Si)", "note": "Here it's the mean B–H stretch of BH₂ on Si. Its own record lists a doubt.", "r²SCAN+rVV10": 2604.0, "rev-vdW-DF2": 2542.0}, {"member": "Si₀.₅Ge₀.₅, at the two atoms of one dimer (bare Si and bare Si)", "note": "Here it's the mean B–H stretch of BH₂ on Si.", "r²SCAN+rVV10": 2604.0, "rev-vdW-DF2": 2539.0}], "agreement": {"margin": 10.0, "all methods": {"on_each_member's_sign": {"agree": 4, "disagree": 0}, "on_each_pair's_order": {"agree": 3, "disagree": 0, "too_close_to_tell": 3}}, "rev-vdW-DF2 against r²SCAN+rVV10": {"on_each_member's_sign": {"agree": 4, "disagree": 0}, "on_each_pair's_order": {"agree": 3, "disagree": 0, "too_close_to_tell": 3}, "mean_difference": -62.5, "mean_absolute_difference_as_percent_of_the_mean_size": 2.4, "mean_absolute_difference_in_changes_between_members_as_percent_of_their_mean_size": 7.1}}}, {"quantity": "the harmonic wavenumber of the mean A–H stretch of AH, after the step, in cm⁻¹", "methods_and_checks": ["Plane-wave PAW DFT on slabs in VASP 6.6.1, with each method's force constants at its own minimum, for the atoms around the named group alone. In the quantity's name, M stands for an added group's central atom, A for one of the face's own atoms other than C, N, O or a chalcogen, and Hal for a halogen. A mean is over r²SCAN+rVV10's modes of that motion, by our code's assignment, whatever their phase or intensity, so neither it nor a highest mode need be where a member's band peaks. The other methods' modes are matched to those. Anharmonicity, which these values lack, lowers a stretch of H by about 4%, or more if it's hydrogen-bonded. Against 31 measured bands of groups on semiconductors, r²SCAN+rVV10's wavenumbers (with anharmonicity for stretches of H, and otherwise harmonic) are a median 0.6% off, or 12 cm⁻¹, with 12 too high. 30 are within 6%, and the worst is 7% off. Of 23 differences of 20 cm⁻¹ or more between like bands, 23 have the right sign, and their median error is 30%. That passed our marks, which were a median of 2.5%, nine in ten within 6%, four signs in five, and differences to 50%."], "members": [{"member": "Ge, at the two atoms of one dimer (bare Ge and bare Ge)", "note": "Here it's the mean Ge–H stretch of GeH on B and two Ge. Its own record lists a doubt.", "r²SCAN+rVV10": 1993.0, "rev-vdW-DF2": 1886.0, "PBEsol": 1924.0}, {"member": "Si, at the two atoms of one dimer (bare Si and bare Si)", "note": "Here it's the mean Si–H stretch of SiH on three Si. Its own record lists a doubt.", "r²SCAN+rVV10": 2131.0, "rev-vdW-DF2": 2053.0}, {"member": "Si₀.₂₅Ge₀.₇₅, at the two atoms of one dimer (bare Si and bare Si)", "note": "Here it's the mean Si–H stretch of SiH on two Ge and Si. Its own record lists a doubt.", "r²SCAN+rVV10": 2121.0, "rev-vdW-DF2": 2037.0}, {"member": "Si₀.₅Ge₀.₅, at the two atoms of one dimer (bare Si and bare Si)", "note": "Here it's the mean Si–H stretch of SiH on two Ge and Si.", "r²SCAN+rVV10": 2124.0, "rev-vdW-DF2": 2043.0}], "agreement": {"margin": 10.0, "all methods": {"on_each_member's_sign": {"agree": 4, "disagree": 0}, "on_each_pair's_order": {"agree": 3, "disagree": 0, "too_close_to_tell": 3}}, "rev-vdW-DF2 against r²SCAN+rVV10": {"on_each_member's_sign": {"agree": 4, "disagree": 0}, "on_each_pair's_order": {"agree": 3, "disagree": 0, "too_close_to_tell": 3}, "mean_difference": -87.5, "mean_absolute_difference_as_percent_of_the_mean_size": 4.2, "mean_absolute_difference_in_changes_between_members_as_percent_of_their_mean_size": 21.6}}}, {"quantity": "the harmonic wavenumber of the mean scissor of MH₂, after the step, in cm⁻¹", "methods_and_checks": ["Plane-wave PAW DFT on slabs in VASP 6.6.1, with each method's force constants at its own minimum, for the atoms around the named group alone. In the quantity's name, M stands for an added group's central atom, A for one of the face's own atoms other than C, N, O or a chalcogen, and Hal for a halogen. A mean is over r²SCAN+rVV10's modes of that motion, by our code's assignment, whatever their phase or intensity, so neither it nor a highest mode need be where a member's band peaks. The other methods' modes are matched to those. Anharmonicity, which these values lack, lowers a stretch of H by about 4%, or more if it's hydrogen-bonded. Against 31 measured bands of groups on semiconductors, r²SCAN+rVV10's wavenumbers (with anharmonicity for stretches of H, and otherwise harmonic) are a median 0.6% off, or 12 cm⁻¹, with 12 too high. 30 are within 6%, and the worst is 7% off. Of 23 differences of 20 cm⁻¹ or more between like bands, 23 have the right sign, and their median error is 30%. That passed our marks, which were a median of 2.5%, nine in ten within 6%, four signs in five, and differences to 50%."], "members": [{"member": "Ge, at the two atoms of one dimer (bare Ge and bare Ge)", "note": "Here it's the mean scissor of BH₂ on two Ge. Its own record lists a doubt.", "r²SCAN+rVV10": 1070.0, "rev-vdW-DF2": 1037.0, "PBEsol": 1007.0}, {"member": "Si, at the two atoms of one dimer (bare Si and bare Si)", "note": "Here it's the mean scissor of BH₂ on Si. Its own record lists a doubt.", "r²SCAN+rVV10": 1103.0, "rev-vdW-DF2": 1070.0}, {"member": "Si₀.₂₅Ge₀.₇₅, at the two atoms of one dimer (bare Si and bare Si)", "note": "Here it's the mean scissor of BH₂ on Si. Its own record lists a doubt.", "r²SCAN+rVV10": 1099.0, "rev-vdW-DF2": 1064.0}, {"member": "Si₀.₅Ge₀.₅, at the two atoms of one dimer (bare Si and bare Si)", "note": "Here it's the mean scissor of BH₂ on Si.", "r²SCAN+rVV10": 1099.0, "rev-vdW-DF2": 1067.0}], "agreement": {"margin": 10.0, "all methods": {"on_each_member's_sign": {"agree": 4, "disagree": 0}, "on_each_pair's_order": {"agree": 3, "disagree": 0, "too_close_to_tell": 3}}, "rev-vdW-DF2 against r²SCAN+rVV10": {"on_each_member's_sign": {"agree": 4, "disagree": 0}, "on_each_pair's_order": {"agree": 3, "disagree": 0, "too_close_to_tell": 3}, "mean_difference": -33.2, "mean_absolute_difference_as_percent_of_the_mean_size": 3.0, "mean_absolute_difference_in_changes_between_members_as_percent_of_their_mean_size": 9.1}}}, {"quantity": "the harmonic wavenumber of the highest heavy-atom stretch of MH₂, after the step, in cm⁻¹", "methods_and_checks": ["Plane-wave PAW DFT on slabs in VASP 6.6.1, with each method's force constants at its own minimum, for the atoms around the named group alone. In the quantity's name, M stands for an added group's central atom, A for one of the face's own atoms other than C, N, O or a chalcogen, and Hal for a halogen. A mean is over r²SCAN+rVV10's modes of that motion, by our code's assignment, whatever their phase or intensity, so neither it nor a highest mode need be where a member's band peaks. The other methods' modes are matched to those. Anharmonicity, which these values lack, lowers a stretch of H by about 4%, or more if it's hydrogen-bonded. Against 31 measured bands of groups on semiconductors, r²SCAN+rVV10's wavenumbers (with anharmonicity for stretches of H, and otherwise harmonic) are a median 0.6% off, or 12 cm⁻¹, with 12 too high. 30 are within 6%, and the worst is 7% off. Of 23 differences of 20 cm⁻¹ or more between like bands, 23 have the right sign, and their median error is 30%. That passed our marks, which were a median of 2.5%, nine in ten within 6%, four signs in five, and differences to 50%."], "members": [{"member": "Si, at the two atoms of one dimer (bare Si and bare Si)", "note": "Here it's the highest heavy-atom stretch of BH₂ on Si. Its own record lists a doubt.", "r²SCAN+rVV10": 696.0, "rev-vdW-DF2": 680.0}, {"member": "Si₀.₂₅Ge₀.₇₅, at the two atoms of one dimer (bare Si and bare Si)", "note": "Here it's the highest heavy-atom stretch of BH₂ on Si. Its own record lists a doubt.", "r²SCAN+rVV10": 696.0, "rev-vdW-DF2": 680.0}, {"member": "Si₀.₅Ge₀.₅, at the two atoms of one dimer (bare Si and bare Si)", "note": "Here it's the highest heavy-atom stretch of BH₂ on Si.", "r²SCAN+rVV10": 693.0, "rev-vdW-DF2": 679.0}], "agreement": {"margin": 10.0, "rev-vdW-DF2 against r²SCAN+rVV10": {"on_each_member's_sign": {"agree": 3, "disagree": 0}, "on_each_pair's_order": {"agree": 0, "disagree": 0, "too_close_to_tell": 3}, "mean_difference": -15.3, "mean_absolute_difference_as_percent_of_the_mean_size": 2.2, "mean_absolute_difference_in_changes_between_members_as_percent_of_their_mean_size": null}}}]}